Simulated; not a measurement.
{"formula": "(NH4)2Co(H2P2O7)2·2H2O", "space_group": "P-1", "property": "orbital make-up of the electronic states", "method": {"name": "r²SCAN+U+rVV10 (U = 2.3 eV on Co), with Löwdin's projections of the states", "program": "our DFT code", "known_error": "In our tests on eleven compounds of Cr to Ni, VASP's U, which acts on other orbitals than our DFT code's, gave the d states 1 to 9 points more of the valence edge, in one made the lowest empty state another band's, and moved the d states' centre up by up to 0.4 eV and the anion's p down by up to 0.6 in the five where those were compared, while another choice of orbitals often changes a share by 10 to 60% of itself."}, "notes": ["Our DFT code projects the states on free atoms' orbitals, made orthogonal by Löwdin's method, and our own script averages over energy, so counts and shares are approximate.", "A shell's centre is the mean energy of the middle 80% of its filled states, over all its element's atoms, and its marks are the means around their 10% and 90% points. Its count includes its share of the bonds, so a formally empty shell has one too.", "Energies are from the valence-band top, and states are counted down to −12 eV. A shell may have gaps between its marks, so its centre is a mean and needn't be a level. Weight in a distant band can pull a mark far out, and the centre too.", "The U lowers the filled states of the shell that it acts on and raises the empty ones, so these figures depend on its size.", "The shares of the highest filled and the lowest empty state are means over any states that are degenerate with them. Those within 0.3 eV can differ, since a flatter band nearby can outweigh that state.", "The rest of the states lies in shells that aren't named, such as most elements' outer s, or in no orbital, as between the atoms. Most metals' empty p shells aren't projected on, so their neighbours' counts and shares take in part of that weight.", "The remaining notes are on the crystal's structure and ground state.", "In our tests on oxides, the gap in r²SCAN with a U missed measured ones by 0.5 eV on average, and was about as often too wide as too narrow.", "r²SCAN+U+rVV10 can choose the wrong magnetic order, or give one to a crystal that really has none."], "caution": "Some of these results are doubtful; see the notes after them.", "values": {"filled_shells": {"N 2p": {"electrons_per_atom": 4.2, "centre_eV": -7.7, "lower_mark_eV": -8.2, "upper_mark_eV": -5.4}, "H 1s": {"electrons_per_atom": 0.4, "centre_eV": -7.97, "lower_mark_eV": -9.1, "upper_mark_eV": -6.2}, "Co 3d": {"electrons_per_atom": 7.2, "centre_eV": -1.92, "lower_mark_eV": -5.1, "upper_mark_eV": 0.0}, "P 3p": {"electrons_per_atom": 1.1, "centre_eV": -6.39, "lower_mark_eV": -10.0, "upper_mark_eV": -3.2}, "O 2p": {"electrons_per_atom": 5.0, "centre_eV": -4.06, "lower_mark_eV": -8.3, "upper_mark_eV": -1.6}}, "shares_within_0.3_eV_of_the_valence_band_top_percent": {"Co 3d": 86, "O 2p": 12, "the rest": 1}, "shares_within_0.3_eV_of_the_conduction_band_bottom_percent": {"Co 3d": 95, "O 2p": 3, "P 3p": 1, "the rest": 1}, "shares_of_the_highest_filled_state_percent": {"Co 3d": 81, "O 2p": 17, "the rest": 1}, "shares_of_the_lowest_empty_state_percent": {"Co 3d": 95, "O 2p": 3, "P 3p": 1, "the rest": 1}, "other_spins_edge_below_the_valence_band_top_eV": 0.45, "other_spins_edge_above_the_conduction_band_bottom_eV": 0.82, "top_and_bottom_have_opposite_spins": false}, "structure": {"cell": {"a": 6.951, "b": 7.195, "c": 7.746, "alpha": 79.55, "beta": 68.82, "gamma": 87.37}, "sites": [["N", "2i", 0.4229, 0.7887, 0.1951], ["H", "2i", 0.1066, 0.2096, 0.6613], ["H", "2i", 0.1237, 0.3427, 0.7997], ["H", "2i", 0.2476, 0.4755, 0.0411], ["H", "2i", 0.3235, 0.8946, 0.1762], ["H", "2i", 0.3633, 0.6608, 0.1951], ["H", "2i", 0.4411, 0.7843, 0.322], ["H", "2i", 0.4045, 0.2193, 0.4386], ["H", "2i", 0.4357, 0.1851, 0.9118], ["Co", "1a", 0, 0, 0], ["P", "2i", 0.146, 0.2341, 0.2718], ["P", "2i", 0.27, 0.7138, 0.7347], ["O", "2i", 0.0503, 0.2333, 0.7908], ["O", "2i", 0.0962, 0.7316, 0.6401], ["O", "2i", 0.1864, 0.1111, 0.124], ["O", "2i", 0.2095, 0.1572, 0.4359], ["O", "2i", 0.2454, 0.5171, 0.8501], ["O", "2i", 0.2532, 0.432, 0.1745], ["O", "2i", 0.262, 0.8735, 0.8369], ["O", "2i", 0.4648, 0.7303, 0.5503]], "relaxed_in": "r²SCAN+U+rVV10 (U = 2.3 eV on Co)", "starting_structure": "a measured one from the Crystallography Open Database"}, "ground_state": {"method": "r²SCAN+U+rVV10", "program": "our DFT code", "energy_above_hull_meV_per_atom": 1, "magnetic_order": "ferromagnetic", "kind_of_order_is_decided_in_this_method": false}, "notes_on_the_results": {"notes": ["What a shell has below the lowest energy that is counted, as in the 2s bands of N, O and F, is left out, so its count can be short. That limit may run through a band here, so the marks and centres of P 3p may depend on it.", "The remaining notes are on the crystal's structure and ground state.", "Its volume ends 7% smaller than in the measured structure from which it began. The calculation leaves out thermal and zero-point expansion.", "The magnetic order is undecided, since the lowest states are too close to rank with confidence.", "The electrons with a U may settle in several states, and this is the lowest that a search found in this cell."]}, "run_times": {"this_property": ["Our DFT code, r²SCAN+U+rVV10 single point with density of states (39 atoms, 4×4×4 k-mesh, 576-point k-mesh for the density of states, spin-polarised): 14 min on 16 vCPUs (AMD EPYC)."]}}